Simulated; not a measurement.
{"what": "Modifying a surface, as before an etch: added H, on bare Nb(110)", "coverage": "6 H atoms in the cell, which is 6.5 per nm², or 1/2 for each (1×1) cell of the unreconstructed face", "series": "The coverage changes, through 1, 3, 4, 6, 9, 12, 18 and 24 in the cell.", "method": "Plane-wave PAW DFT in our DFT code, with a smooth cutoff centred on 570 eV, a shifted 3×4 mesh, a dipole correction, and Gaussian smearing of 0.2 eV, extrapolated to zero. Slabs and gases were relaxed in r²SCAN+rVV10. RPBE and rev-vdW-DF2 are single points on the r²SCAN+rVV10 structures and lattice, and of those only rev-vdW-DF2 has dispersion. The cell keeps the untreated lattice, so a modified layer can be strained. Energies have no zero-point, thermal or spin–orbit terms, and none is a barrier. Each slab's energy had a search for lower electronic states, spin-polarised ones included. Each gas is the lowest of a few shapes, in each functional's own lowest spin, which needn't be the measured ground state.", "starting_surface": "Nb₆₀, over 92.1 Å². The slab was cut from the bulk crystal, with 5 atomic layers. The lowest 2 are held at the bulk's places.", "search": "Basin hopping with short anneals, on the learned potentials PET-MAD-XS and PET-MAD-S (1.6), which have no spin, tried 11,626 structures, with the added atoms on the surface, in its bonds and beneath it. The lowest structures with other added elements were also tried here, first on a learned potential. The surface's own atoms could move, but none was added or lost. A structure didn't count if a molecule had come off (but for a hydride that hydrogen bonds hold), if two like added atoms had bonded, if one lay among the held atoms, or if it stood over 6 Å above the starting top. DFT calculated 16 of them and relaxed 16, with PET-MAD-S choosing the optimiser's steps. DFT ranked them without spin, apart from the few that had a search for lower states. The lowest in this cell needn't be the real surface's form, nor one that it can reach.", "known_errors": "This kind's check against measurements passed for structures, and missed for energies and levels. In r²SCAN+rVV10, 25 bond lengths of adatoms on metals, Si and Ge were off by a mean 1.3% (0.03 Å), and the commonest site was right in all 30 layers, though for I on Ni(100) the lowest structure was a rebuilt one, and not the measured overlayer. It overbound H, O, Cl and I on metals by a mean 12% of the bond to the free atom (0.41 eV in 14 cases, against a mark of 8%), and by 28% in the four with a halogen. On those 14, rev-vdW-DF2 erred by 12% and RPBE by 5%. They take the lowest calculated coverage, which can be below the measured one. In r²SCAN+rVV10, eight changes of a work function, ionisation energy or electron affinity were off by a mean 38% (0.51 eV, against a mark of 25%), and 11 of 12 measured signs were right. The largest error was 87% (2.6 eV), for O on diamond, where the search found a rebuilt layer that the real surface needn't have. Against nine measured enthalpies of reactions among main-group gases, the bare electronic energies were off by a mean 2% (0.16 eV) in r²SCAN+rVV10, 8% in RPBE, 5% in rev-vdW-DF2 and 2% in HSE06. Against four of tungsten's fluorides, which also lack spin–orbit coupling, r²SCAN+rVV10 overbound by a mean 7% (0.9 eV). Removal energies haven't been checked against measurements, and aren't etch rates. They can jump by several eV between coverages, with how well the hole heals. Of about 1,600 whose remaining atoms another calculation also reached, a fifth were over 10% lower with the rest in its lowest known form. RPBE's removal energies can be far below the others'. In one test each on Si, TiN and HfO₂, relaxing the slabs in RPBE at its own volume raised them by 1, 5 and 19% (up to 0.65 eV), which closed under a fifth of that difference. A second search, twice as hard and from another seed, ended over 0.05 eV a cell above or below the first in 3 of 78 plain overlayers, and in 33 of 76 rebuilt layers. Those 33 differed by a median 3% of the mean reaction energy (0.04 eV), and four by over 10%. On the same structures and one k-point, VASP differed from our DFT code by a mean 0.7% in both 173 reaction energies (0.01 eV) and 100 removal energies (0.03 eV).", "lowest_structure_in_r²SCAN+rVV10": "The added atoms lie on the surface, and break none of its back bonds.", "reaction_energies_eV (negative is downhill)": [{"reaction": "1/2 H₂(g) → H(surface)", "mean_from_the_starting_surface": {"r²SCAN+rVV10": -1.1, "RPBE": -0.84, "rev-vdW-DF2": -0.96}, "methods_on_its_sign": "they agree", "mean_from_4_to_6_in_the_cell": {"r²SCAN+rVV10": -1.11, "RPBE": -0.86, "rev-vdW-DF2": -0.98}}, {"reaction": "H(g) → H(surface)", "mean_from_the_starting_surface": {"r²SCAN+rVV10": -3.44, "RPBE": -3.13, "rev-vdW-DF2": -3.39}, "methods_on_its_sign": "they agree"}], "taking_off_an_atom": {"about": "The energy to take one atom of the surface into the gas, alone or with ligands from within 5 Å. PET-MAD-S ranked up to 12 unlike atoms that have enough within that reach, mostly with only their own and the nearest others, and DFT relaxed what the easiest of those left behind. That had no further search, so each value is an upper bound on its reaction's energy in this cell. A lone atom was taken from a modified site. Bonds and moves are net changes, since a like atom can drop into the hole. Only these products were tried.", "from_this_surface": [{"leaves_as": "Nb(g)", "its_unpaired_electrons_in_r²SCAN+rVV10": 5, "energy_eV": {"r²SCAN+rVV10": 8.2, "RPBE": 7.66, "rev-vdW-DF2": 8.74}, "methods_on_the_sign": "they agree", "bonds_cut": {"Nb–Nb": 6, "Nb–H": 2}, "net_bonds_gained_by_the_rest": {"Nb–H": 2}, "atoms_tried": 2, "largest_move_of_the_rest_Å": 1.2}], "from_the_starting_surface": [{"leaves_as": "Nb(g)", "its_unpaired_electrons_in_r²SCAN+rVV10": 5, "energy_eV": {"r²SCAN+rVV10": 8.08, "RPBE": 7.62, "rev-vdW-DF2": 8.63}, "methods_on_the_sign": "they agree", "bonds_cut": {"Nb–Nb": 6}, "atoms_tried": 2, "largest_move_of_the_rest_Å": 0.13}]}, "the_modified_layer": {"about": "All in r²SCAN+rVV10, as means over each group. For the surface's own atoms, two numbers are the values before and after the modification. Bonds are judged by distance. A back bond joins two of the starting surface's atoms, other than H and terminal groups, and counts as broken once it's 25% longer or another atom has gone into it. ICOHP (more negative for a stronger covalent bond, and not a bond energy) and the bond order ICOBI come from our DFT code's own, still provisional projection, and compare only between bonds of the same elements. Bader's charges are left out where their basins are in doubt. Löwdin's depend on the projection, and show only trends.", "added_atoms": [{"atoms": "6 H, bonded to 3 Nb", "height_over_those_Å": 1.04, "Bader_charge_e": -0.61, "Löwdin_charge_e": -0.24, "H–Nb": {"length_Å": 2.035, "ICOHP_eV": -1.67, "ICOBI": 0.25}}], "lowest_and_highest_added_atom_over_the_starting_top_Å": [1.1, 1.11], "mean_distance_to_the_nearest_like_added_atom_Å": {"H": 3.29}, "the_surface's_atoms": [{"atoms": "9 Nb, bonded to 2 H of the added atoms", "rise_Å": 0.06, "Bader_charge_e": [-0.1, 0.33], "change_of_Löwdin_charge_e": 0.17, "back_bonds_an_atom": {"before": 6.0, "kept": 6.0}, "kept_back_bonds": {"to": "Nb", "length_Å": [2.827, 2.853], "ICOHP_eV": [-2.13, -1.92], "ICOBI": [0.602, 0.541]}}], "broken_back_bonds_in_the_cell": 0}, "levels_eV": {"work_function_before_and_after": {"r²SCAN+rVV10": [4.69, 4.51], "RPBE": [4.38, 4.27], "rev-vdW-DF2": [4.72, 4.63]}, "its_change": {"r²SCAN+rVV10": -0.18, "RPBE": -0.12, "rev-vdW-DF2": -0.09}}, "other_structures": {"others_that_r²SCAN+rVV10_relaxed_to_within_0.01_to_0.2_eV_a_cell": 9, "some_with_other_sites_or_bonds (which needn't be the next lowest)": [{"r²SCAN+rVV10_energy_above_this_one_eV_a_cell": 0.67, "added_atoms": "5 H bonded to 3 Nb; 1 H bonded to 4 Nb, with at least one of those over 0.6 Å above it. Broken bonds of the surface's own: 0."}]}, "structure": {"about": "Relaxed in r²SCAN+rVV10, in Cartesian Å, and without its 36 deepest atoms.", "cell": [[10.925, 0.0, 0.0], [-3.973, 8.427, 0.0], [0.0, 0.0, 29.0]], "added": ["H 1.75 7.87 12.33", "H 8.18 1.96 12.33", "H 6.72 5.07 12.32", "H 3.21 4.77 12.32", "H 0.24 3.36 12.32", "H -1.23 6.47 12.32"], "others": ["Nb 6.95 0.70 11.31", "Nb 4.97 4.92 11.31", "Nb 9.94 2.08 11.29", "Nb -0.01 7.75 11.29", "Nb 7.93 6.35 11.29", "Nb 2.00 3.49 11.29", "Nb -0.50 4.92 11.25", "Nb 7.48 3.53 11.25", "Nb 2.45 6.30 11.25", "Nb 5.42 7.71 11.20", "Nb 4.51 2.13 11.20", "Nb 1.49 0.70 11.20", "Nb 2.99 1.41 8.99", "Nb 6.94 8.42 8.99", "Nb 5.98 2.82 8.99", "Nb 3.95 7.01 8.99", "Nb 0.98 5.61 8.98", "Nb -1.97 4.22 8.98", "Nb 6.45 5.63 8.96", "Nb 3.48 4.21 8.96", "Nb 8.44 1.40 8.96", "Nb 5.46 0.01 8.96", "Nb -1.49 7.03 8.96", "Nb 0.50 2.80 8.96"]}, "run_times": ["r²SCAN+rVV10 relaxation of the starting surface in our DFT code, with other functionals' single points (60 atoms): 4,044 s on 16 vCPUs (Intel Xeon).", "r²SCAN+rVV10 relaxations of a gas in our DFT code, with other functionals' single points, 3 runs (1 to 2 atoms): 29 to 966 s each on 8 vCPUs (AMD EPYC).", "relaxations with the treatment undone, on the learned potential PET-MAD-S (1.6): 21 s on 32 vCPUs (AMD EPYC).", "r²SCAN+rVV10 relaxations of the surfaces that products leave behind, in our DFT code, with other functionals' single points, 2 runs (59 to 65 atoms): 915 to 2,273 s each on 32 vCPUs (AMD EPYC, Intel Xeon Platinum 8488C).", "basin hopping on the learned potentials PET-MAD-XS and PET-MAD-S (1.6), 2 runs (66 atoms): 498 to 750 s each on 16 vCPUs (AMD EPYC, Intel Xeon).", "r²SCAN+rVV10 relaxations of a coverage's candidates in our DFT code, with other functionals' single points (66 atoms): 2,884 s on 32 vCPUs (AMD EPYC).", "relaxations with a learned potential, and not DFT (66 atoms): 1 s on one shared H100."]}